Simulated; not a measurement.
{"formula": "BaInAlTe4", "space_group": "P4/nbm", "property": "lattice thermal conductivity", "of": {"temperature_K": 300}, "method": {"name": "the phonons' Boltzmann equation with three-phonon, four-phonon and isotope scattering, and wave-like tunnelling between branches, on forces from r²SCAN+rVV10", "program": "The DFT code, phono3py 4.13 and FourPhonon 1.3, with our own scripts for the force constants", "known_error": "In our test of r²SCAN near 300 K on 44 crystals that are bonded in three dimensions, it lay typically 13% above single crystals' measured values and 50% above polycrystals', and one in ten was off by a factor of 2."}, "notes": ["The crystal is taken as perfectly ordered, and any mixing of its elements on one kind of site, as in a solid solution, would usually lower the conductivity, and greatly if their masses differ widely.", "The conductivity is a mean over directions, for the perfect lattice as it is at 0 K, whether or not that survives to this temperature.", "The force constants were fitted to the forces in 72 randomly displaced supercells, with Born charges found by perturbation theory with r²SCAN.", "The strongest bonds set the cubic forces' share, which says little of a loosely held atom.", "The carriers' medians are weighted by the heat that each mode carries, and that of the free path needn't be the product of the other two. These medians follow whichever modes still carry the heat, so more scattering can raise them.", "Branches are counted from the lowest at each wavevector.", "The phonons' mesh has 729 wavevectors, and a listed mode's share of the heat is that of all its equivalent wavevectors together. The modes nearest Γ also stand for the longer waves that the mesh misses, so their shares, and those of the lowest frequencies, depend on the mesh.", "Tunnelling between branches is in the conductivity, and is left out of the shares of the heat and of the medians.", "Wavevectors q are in the reciprocal axes of the conventional cell.", "The values leave out spin–orbit coupling.", "The remaining notes are on the crystal's structure and ground state.", "The gap in r²SCAN+rVV10 is typically 20 to 30% too narrow, by our tests.", "With spin–orbit coupling a gap in r²SCAN+rVV10 is usually too narrow, so it needn't be nearer the real one than the gap without."], "caution": "Some of these results are doubtful; see the notes after them.", "structure": {"origin_choice": 2, "cell": {"a": 8.606, "c": 7.01}, "sites": [["Ba", "2a", 0.25, 0.25, 0], ["In", "2d", 0.75, 0.25, 0.5], ["Al", "2c", 0.75, 0.25, 0], ["Te", "8m", 0.0786, 0.9214, 0.2345]], "relaxed_in": "r²SCAN+rVV10", "starting_structure": "a calculated one, made by putting other elements into a structure from the Materials Project or the Crystallography Open Database and relaxing it with the learned potential PET-OMat"}, "values": {"conductivity_W_per_m_K": 1.8, "conductivity_by_axis_W_per_m_K": {"a": 1.6, "b": 1.6, "c": 2.2}, "isotopically_pure_conductivity_W_per_m_K": 1.8, "conductivity_in_100_nm_grains_W_per_m_K": 1.2, "conductivity_by_axis_within_one_100_nm_grain_W_per_m_K": {"a": 1.1, "b": 1.1, "c": 1.4}, "frequency_below_which_heat_is_carried_in_100_nm_grains_cm-1": {"50%": 35, "90%": 81}, "percent_of_heat_by_the_lowest_three_branches_in_100_nm_grains": 50, "lattice_thermal_diffusivity_mm2_per_s": 1.7, "isochoric_heat_capacity_MJ_per_m3_K": 1.07, "heat_carriers": {"median_free_path_nm": 35, "median_speed_km_per_s": 1.4, "median_lifetime_ps": 20, "percent_of_heat_capacity_that_carries_half_the_heat": 1.4}, "frequency_below_which_heat_is_carried_cm-1": {"50%": 28, "90%": 70}, "percent_of_heat_by_frequency_cm-1": {"0 to 10": 7, "10 to 20": 24, "20 to 30": 24, "30 to 40": 15, "40 to 50": 8, "50 to 60": 6, "60 to 70": 5, "70 to 80": 3, "80 to 90": 3, "over 90": 5}, "percent_of_heat_by_branch": {"1": 19, "2": 23, "3": 20, "4": 9, "5": 4, "6": 2, "7 to 42": 23}, "modes_that_carry_the_most_heat": [{"branch": 3, "at": "q = (1/9, 0, 1/9)", "equivalent_wavevectors": 8, "frequency_cm-1": 20, "speed_km_per_s": 3.0, "lifetime_ps": 46, "percent_of_heat": 3.5}, {"branch": 3, "at": "q = (0, 0, 1/9)", "equivalent_wavevectors": 2, "frequency_cm-1": 18, "speed_km_per_s": 3.3, "lifetime_ps": 100, "percent_of_heat": 3.2}, {"branch": 2, "at": "q = (1/9, 0, 1/9)", "equivalent_wavevectors": 8, "frequency_cm-1": 12, "speed_km_per_s": 1.7, "lifetime_ps": 120, "percent_of_heat": 3.2}, {"branch": 3, "at": "q = (1/9, 0, 0)", "equivalent_wavevectors": 4, "frequency_cm-1": 12, "speed_km_per_s": 2.7, "lifetime_ps": 98, "percent_of_heat": 3.1}, {"branch": 1, "at": "q = (1/9, 0, 0)", "equivalent_wavevectors": 4, "frequency_cm-1": 7, "speed_km_per_s": 1.6, "lifetime_ps": 190, "percent_of_heat": 2.1}, {"branch": 3, "at": "q = (1/9, 1/9, 1/9)", "equivalent_wavevectors": 8, "frequency_cm-1": 23, "speed_km_per_s": 2.7, "lifetime_ps": 34, "percent_of_heat": 1.9}, {"branch": 2, "at": "q = (1/9, 1/9, 1/9)", "equivalent_wavevectors": 8, "frequency_cm-1": 14, "speed_km_per_s": 1.7, "lifetime_ps": 82, "percent_of_heat": 1.8}, {"branch": 1, "at": "q = (1/9, 0, 1/9)", "equivalent_wavevectors": 8, "frequency_cm-1": 11, "speed_km_per_s": 1.6, "lifetime_ps": 79, "percent_of_heat": 1.7}], "heat_capacity_weighted_anharmonic_linewidth_percent_of_frequency": 1.4, "cubic_forces_at_classical_thermal_displacements_percent_of_harmonic": 20, "four_phonon_percent_of_heat_carrying_phonons_scattering": 8, "tunnelling_percent_of_conductivity": 4}, "ground_state": {"method": "r²SCAN+rVV10", "program": "dft", "energy_above_hull_meV_per_atom": 3, "magnetic_order": "none"}, "notes_on_the_results": {"notes": ["The conductivity would be 11% higher without four-phonon scattering, and 1% lower in the relaxation-time approximation.", "Our own correction for the longest sound waves, which phono3py's mesh samples poorly, gives 10% of the conductivity.", "The grains' walls are taken to scatter every phonon. The conductivity in grains includes 0.07 W/(m K) of tunnelling, which was calculated again with the walls' scattering added to the modes' widths. The values by axis within one grain include tunnelling.", "Tunnelling isn't calculated again for the mean values without four-phonon scattering and with one isotope of each element, but is held at 0.07 W/(m K).", "By the fitted force constants, the lowest optical mode at Γ is 30 cm⁻¹, with 59% of its kinetic energy on Ba and 41% on Te; and the lowest mode of the waves that double the cell, at A, is 25 cm⁻¹, with 47% of its kinetic energy on Te, 31% on Ba and 21% on In. Under 40 cm⁻¹ the fit can be off by tens of cm⁻¹, and can hide a weak instability. A mode can be low because its atoms are heavy, so these shares needn't show which atom is held most loosely.", "A separate calculation of its harmonic spectrum, by frozen waves, found no imaginary mode at its own wavevectors."]}, "run_times": {"this_property": ["Drawing of randomly displaced supercells: 2 s on 4 vCPUs (AMD EPYC).", "r²SCAN+rVV10 single point, 76 runs: from 11 s (42 atoms, 4 k-points) to 53 s (70 atoms, 9 k-points) on 16 vCPUs (AMD EPYC), summing to 27 min.", "r²SCAN DFPT permittivity and Born charges with their ground state (14 atoms, 54 k-points, 128-point k-mesh for the density and further k-points of its own for the field's response): 1.7 min on 16 vCPUs (AMD EPYC).", "phono3py and FourPhonon, phonon Boltzmann transport with three-phonon scattering and randomly sampled four-phonon processes, after a fit of force constants to given forces (14 atoms, 729 three-phonon q-points): 4.4 min on 16 vCPUs (AMD EPYC).", "Together these used 8.8 vCPU-hours."]}}